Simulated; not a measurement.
{"formula": "La2Pt4CuGe3", "space_group": "P-4m2", "property": "optical response and colour of a metal", "method": {"name": "r²SCAN", "program": "dft", "known_error": "In our tests on 21 metals, its reflectance near 633 nm missed the measured one by 4 percentage points in the median, but by 19 to 28 in copper, TiN and AuAl₂, and in an earlier test by 38 in VN."}, "notes": ["The spectrum is that of independent particles, without local fields or spin–orbit coupling. The free electrons' damping isn't calculated, but taken as 0.1 eV. The transitions between bands are smeared by 0.1 eV, and their lifetimes, which would smooth peaks and dips, are left out.", "A reflectance is a flat surface's at normal incidence, and the colour is that of its mirror reflection in daylight. They and ε are means over polarisations. The film is free-standing and has that mean ε, and the sunlight is AM1.5G. The sphere is far smaller than the wavelength, and a value for a range is a mean over photon energy.", "r²SCAN misplaces the f levels of La, so the transitions from or to them are unreliable.", "The lowest plasmon is taken as the first energy at which ε₁ rises through zero with an ε₂ under 2, or under 5 if that zero is sharp. The strongest peak of energy loss can lie far higher. Over 8 eV ε₁ often grazes zero, so the plasmon can be many eV wide, and another zero could have counted. Its energy hasn't been tested against measurement."], "values": {"unscreened_plasma_energy_of_free_electrons_eV": 4.13, "least_unscreened_plasma_energy_over_polarisations_eV": 2.63, "polarisation_of_plasmon_and_onset": "across c", "lowest_plasmon_eV": 13.56, "interband_onset_eV": null, "reflectance_percent": {"450 nm": 46, "550 nm": 46, "633 nm": 48, "650 nm": 47}, "permittivity_at_633_nm": {"ε1": 0.99, "ε2": 14}, "interband_ε2": {"0.5 eV": 57, "0.75 eV": 41, "1 eV": 26, "1.25 eV": 21, "1.5 eV": 20, "2 eV": 14, "3 eV": 10, "5 eV": 8.2}, "colour_CIELAB": {"L*": 74, "a*": 0, "b*": 1, "C*": 1}, "sunlight_absorbed_by_an_opaque_piece_percent": 45, "daylight_through_a_10_nm_film_percent": 31, "width_of_hyperbolic_range_eV": 0.0, "absorption_of_a_small_sphere_in_water_um2_per_um3": {"400 to 700 nm": 19, "700 to 1350 nm": 7.2}, "mean_interband_ε2_from_800_to_2500_nm": 30}, "structure": {"cell": {"a": 4.368, "c": 10.052}, "sites": [["La", "2g", 0, 0.5, 0.2594], ["Pt", "1a", 0, 0, 0], ["Pt", "1b", 0.5, 0.5, 0], ["Pt", "2g", 0, 0.5, 0.6261], ["Cu", "1c", 0.5, 0.5, 0.5], ["Ge", "1d", 0, 0, 0.5], ["Ge", "2g", 0, 0.5, 0.8704]], "relaxed_in": "r²SCAN", "starting_structure": "a calculated one from the Alexandria database"}, "ground_state": {"method": "r²SCAN", "program": "dft", "energy_above_hull_meV_per_atom": 8, "magnetic_order": "none"}, "notes_on_the_results": {"notes": ["The free electrons' plasma energy is 4.13 eV (4.7 across c and 2.6 along c). The plasmon is given for light polarised across c, where the crystal conducts best. That polarisation's ε₁ first rises through zero at 1.75 eV, but with an ε₂ of 13 that is too damped to count as a plasmon. The lowest zero that is sharp, or has little loss, is the plasmon at 13.56 eV.", "Up to 8 eV, the mean ε₂ of the transitions between bands has a local peak of 11 at 4.1 eV. For light polarised across c, the ε₂ of the transitions between bands is already over 1 at 0.3 eV, the lowest energy that is looked at, so no onset is given. A clear window, in which it stays under 1 just above the plasmon, is looked for only where the plasmon lies under 5 eV.", "At 633 nm, by axis, ε is 3.7 + 14i across c and −4.4 + 14i along c. Depending on the polarisation, it reflects 44% across c and 55% along c, a contrast of 11 points.", "Between 0.5 and 5 eV, a small sphere of it in water absorbs with its most prominent peak at 3.20 eV, where its cross-section for each volume is 33 μm² per μm³ and ε is 0.38 + 8.6i for the polarisation that absorbs most. By 5 eV that cross-section has risen further, to 55. The sphere's plasmon needs ε₁ near −3.5 and a small ε₂.", "From 5.41 eV to 6.36 eV, ε₁ is negative for one polarisation and positive for another, and that is the widest of several such stretches. But to count as hyperbolic it has to be larger in size than ε₂ in both, and no such range is 0.05 eV wide. Within that stretch it comes nearest at 5.92 eV, where ε is 0.61 + 6.9i across c and −0.83 + 7.3i along c."]}, "run_times": {"this_property": ["r²SCAN single point with independent-particle optics (10 atoms, 294 k-points, 147-point k-mesh for the optics, 181 bands, k·p interpolation between the k-points): 1.8 min on 4 vCPUs (AMD EPYC)."]}}